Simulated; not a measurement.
{"formula": "BaHgNpBr6", "space_group": "P312", "property": "magnetic ground state among collinear orders", "method": {"name": "r²SCAN+rVV10", "program": "dft", "known_error": "On compounds of Ce, Yb and the actinides in our tests, it told rightly whether a magnet has a net moment or is an antiferromagnet in 29 of 41, and gave moments to 30 of 43 that have no magnetic order."}, "notes": ["The moments are spins alone, and a site's is that within a sphere whose radius is about 0.4 of its atom's shortest bond.", "The values with spin–orbit coupling rest on a further run, with no atom moved and the spins started along c. All the others leave it out. A small change in an actinide's spin doesn't show that the coupling matters little.", "A partly filled 5f shell has several states in r²SCAN, and a calculation can end in one that is up to 0.1 eV per atom above the lowest, with another gap and another ranking of the magnetic orders.", "The moments on neptunium are the spins alone, without the orbital moment, which opposes the spin and is usually as large or larger. The real moments on neptunium, and their order, may be quite different, or they may vanish.", "r²SCAN puts the filled 5f levels of neptunium too high and the empty ones too low, so the real gap may be much wider than r²SCAN's, as it was by 1.5 to 2 eV in our tests of three dioxides."], "caution": "Some of these results are doubtful; see the notes after them.", "values": {"magnetic_order": "ferromagnetic", "kind_of_order_is_decided_in_this_method": false, "net_moment_μB_per_formula_unit": 3.0, "magnetisation_T": 0.094, "site_moments_μB": {"Hg": -0.04, "Np": 3.02}, "with_spin_orbit": {"sizes_of_spin_moments_μB": {"Np": 2.86}, "net_spin_moment_μB_per_formula_unit": 2.88}, "without_it_on_the_same_k_points": {"sizes_of_spin_moments_μB": {"Np": 3.02}, "net_spin_moment_μB_per_formula_unit": 3.0}, "list_of_orders": [{"order": "spins opposed in none of the Np–Np pairs at 6.73 Å and 2/3 at 8.00 Å", "energy_meV_per_magnetic_atom": -0.1}, {"order": "spins opposed in none of the Np–Np pairs at 6.73 Å and 1/3 at 8.00 Å", "energy_meV_per_magnetic_atom": -0.1}, {"order": "parallel spins", "energy_meV_per_magnetic_atom": 0}, {"order": "spins opposed in half of the Np–Np pairs at 6.73 Å and none at 8.00 Å", "energy_meV_per_magnetic_atom": 0.0}, {"order": "spins opposed in all of the Np–Np pairs at 6.73 Å and none at 8.00 Å", "energy_meV_per_magnetic_atom": 0.1}]}, "structure": {"cell": {"a": 7.995, "c": 6.73}, "sites": [["Ba", "1a", 0, 0, 0], ["Hg", "1d", "1/3", "2/3", 0.5], ["Np", "1e", "2/3", "1/3", 0], ["Br", "6l", 0.3751, 0.061, 0.7601]], "relaxed_in": "r²SCAN+rVV10", "starting_structure": "a calculated one from the Alexandria database"}, "ground_state": {"method": "r²SCAN+rVV10", "program": "dft", "energy_above_hull_meV_per_atom": 191}, "notes_on_the_results": {"notes": ["By their coarse meshes of k-points, the list's energies can be several meV off.", "The lowest orders that were compared lie within 1 meV per magnetic atom of each other, so in this method the crystal would order only below about 10 K, if at all, unless other pairs of spins couple more strongly.", "The crystal's relaxation moved far from the starting structure.", "The crystal's strongest bonds, judged by their lengths, formed layers before its relaxation, and now form a three-dimensional network.", "The magnetic order is undecided, since the lowest states are too close to rank with confidence. One of them has opposed spins and no net moment, and the values are for another.", "No state is clearly lower than this one, of those found from 11 collinear starts. The list's distances and energies, per Np, are from rougher runs with fewer k-points, on the structure relaxed from parallel spins. With the full k-points, and relaxed only where that promised a gain, the best other state lies 0.1 meV per Np lower. That is so slight that parallel spins are shown by convention. The gap depends on the order: in r²SCAN+rVV10 and on the same k-points, another state, with opposed spins and no net moment, has a gap that is 0.08 eV wider. The list leaves out further states, from +0.1 up."]}}